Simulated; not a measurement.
{"material": "amorphous Ga₅₂In₃₅W₁₃ oxide", "family": "amorphous oxide semiconductors", "design": {"base": "Ga", "second": "In", "second_percent": 35, "third": "W", "third_percent": 13, "fourth": null, "fourth_percent": 0}, "nominal_atomic_percent": {"Ga": 19.29, "In": 12.99, "O": 62.89, "W": 4.82}, "method": "The learned potential PET-MAD-S 1.6 cooled 6 melts of about 99 atoms (starting temperature 3100 to 3600 K) at 68 to 78 K/ps, with its pressure corrected to DFT's, to 45% of their starting temperature, and then to 300 K in a few ps. r²SCAN+rVV10 then relaxed each glass's atoms and volume at 0 K. Springs kept the hot anions from pairing. So fast a quench leaves more disorder than a real glass has, and the composition may really crystallise or unmix. VASP then calculated the cells in r²SCAN+rVV10 at one k-point, without spin. A cell counts as relaxed if no force is over 0.15 eV/Å. A learned potential proposes how the ions follow a strain or a field, and directions in which it slides are pinned. That can leave one cell's modulus a fifth too high. The moduli are Voigt's averages, an upper bound. Neighbours are counted within 1.32 times the cation's usual distance to its three nearest anions, and their means are over the cations. The mean bond length averages each kind of bond's median. The formation energy is from the elements' crystals and molecules, whose runs had their own cutoff and k-meshes, with no correction. The electrons' responses are plain r²SCAN's. The spectrum is of independent electrons on a finer mesh, with the empty bands raised by HSE06's shift. Tauc's line is fitted where α is 30,000 to 200,000 per cm, and no gap is given where it ends well below the cells' lowest transitions. The index is at 633 nm, from ε∞ in a finite field, with that spectrum's dispersion.", "check_against_measurements": {"summary": "Against measurements on dense films and bulk glasses of oxides and oxynitrides, this method's mean error, and its root-mean-square error in a change, were: density 1% low and 5% (45 cases); Young's modulus 18% low and 21% (29 cases); index 1% high and 3% (34 cases); dielectric constant κ 3% low and 37% (76 cases); Tauc gap 13% low and 23% (31 cases, and 1 with no value). Over amorphous materials of all sorts, they were 1% high and 2% for 50 bond lengths, and 1% high and 13% for 53 coordination numbers. No formation energy or thermal conductivity was compared.", "properties": {"density": {"bar": "met", "least_change_taken_as_resolved": "12%"}, "Young's modulus": {"bar": "missed, with an error in a change of 21% (23% among films), against a bar of 11% and 64% for predicting no change", "least_change_taken_as_resolved": "26%"}, "refractive index": {"bar": "missed, with an error in a change of 4.1% among films, against a bar of 3.5% and 19% for predicting no change", "least_change_taken_as_resolved": "7%"}, "dielectric constant κ": {"bar": "missed, with an error in a change of 37% (45% among films), against a bar of 15% and 90% for predicting no change", "least_change_taken_as_resolved": "57%"}, "mean bond length": {"bar": "missed, with an error in a change of 2.7% among films, against a bar of 2% and 22% for predicting no change", "least_change_taken_as_resolved": "4%"}, "mean coordination number": {"bar": "missed, with an error in a change of 13% (15% among films), against a bar of 10% and 69% for predicting no change", "least_change_taken_as_resolved": "17%"}}}, "density_g_per_cm3": {"mean": 6.152, "standard_error": 0.079, "cells": 6}, "youngs_modulus_gpa": {"mean": 99.835, "standard_error": 4.875, "cells": 6}, "refractive_index": {"mean": 2.003, "standard_error": 0.019, "cells": 4}, "static_dielectric_constant": {"mean": 14.472, "standard_error": 1.222, "cells": 4}, "tauc_gap_ev": {"mean": 3.564, "standard_error": 0.061, "cells": 4}, "mean_coordination": {"mean": 5.032, "standard_error": 0.064, "cells": 6}, "mean_bond_length_angstrom": {"mean": 1.983, "standard_error": 0.006, "cells": 6}, "formation_energy_ev_per_atom": {"mean": -1.979, "standard_error": 0.004, "cells": 6}, "reuss_lower_bound_on_youngs_modulus_gpa": 90.456, "neighbours": {"Ga": {"O": {"number": 4.522, "median_distance_angstrom": 1.885}}, "In": {"O": {"number": 5.662, "median_distance_angstrom": 2.148}}, "O": {"Ga": {"number": 1.387, "median_distance_angstrom": 1.885}, "In": {"number": 1.163, "median_distance_angstrom": 2.148}, "W": {"number": 0.416, "median_distance_angstrom": 1.848}}, "W": {"O": {"number": 5.379, "median_distance_angstrom": 1.848}}}, "spectrum": {"note": "Near and below the gap it includes the defect states that so fast a quench leaves.", "photon_energy_ev": [2.6, 3.1, 3.6, 4.1, 4.6, 5.1, 5.6, 6.1, 6.6], "epsilon_2": [0.0, 0.006, 0.052, 0.324, 0.997, 1.787, 2.597, 3.151, 3.127]}, "notes_on_the_results": {"remarks": ["HSE06's highest filled and lowest empty levels at Γ, which may be a defect's, lie 3.17, 3.57, 3.48, 3.19 eV apart in the cells. It puts the six levels on each side of the gap 1.11 eV further apart, on average, than r²SCAN does.", "Tauc's line is fitted to the cells' mean r²SCAN spectrum of independent electrons, raised by that much, where α is 30,000 to 200,000 cm⁻¹. α first reaches 10,000 cm⁻¹ at 3.80 eV and 100,000 cm⁻¹ at 4.65 eV.", "The cells' own indices are 2.001, 1.968, 1.988, 2.055, and those cells' mean density is 6.167 g/cm³."]}, "run_times": ["melt and quench on the learned potential PET-MAD-S 1.6 (with VASP's single points, to correct its pressure), 6 runs (96 to 100 atoms): 2,846 to 4,047 s each on 16 vCPUs (AMD EPYC, Intel Xeon).", "r²SCAN+rVV10 relaxation in VASP, 6 runs (96 to 100 atoms): 2,800 to 11,835 s each on 16 vCPUs (AMD EPYC, Intel Xeon).", "r²SCAN response to a field in VASP, 4 runs (96 to 100 atoms): 2,089 to 4,163 s each on 16 vCPUs (AMD EPYC, Intel Xeon).", "r²SCAN+rVV10 force constants in VASP, 4 runs (96 to 100 atoms): 1,088 to 1,925 s each on 16 vCPUs (AMD EPYC, Intel Xeon).", "r²SCAN+rVV10 elastic constants in VASP, 6 runs (96 to 100 atoms): 2,641 to 4,323 s each on 16 vCPUs (AMD EPYC, Intel Xeon).", "HSE06 levels in VASP, 4 runs (96 to 100 atoms): 291 to 392 s each on 16 vCPUs (AMD EPYC, Intel Xeon).", "r²SCAN optical spectrum in VASP, 4 runs (96 to 100 atoms): 1,449 to 3,203 s each on 16 vCPUs (AMD EPYC, Intel Xeon)."]}